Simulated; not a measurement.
{"formula": "Y3IrAl3Ge2", "space_group": "P-62m", "property": "optical response and colour of a metal", "method": {"name": "r²SCAN", "program": "dft", "known_error": "In our tests on 21 metals, its reflectance near 633 nm missed the measured one by 4 percentage points in the median, but by 19 to 28 in copper, TiN and AuAl₂, and in an earlier test by 38 in VN."}, "notes": ["The spectrum is that of independent particles, without local fields or spin–orbit coupling. The free electrons' damping isn't calculated, but taken as 0.1 eV. The transitions between bands are smeared by 0.1 eV, and their lifetimes, which would smooth peaks and dips, are left out.", "A reflectance is a flat surface's at normal incidence, and the colour is that of its mirror reflection in daylight. They and ε are means over polarisations. The film is free-standing and has that mean ε, and the sunlight is AM1.5G. The sphere is far smaller than the wavelength, and a value for a range is a mean over photon energy.", "The lowest plasmon is taken as the first energy at which ε₁ rises through zero with an ε₂ under 2, or under 5 if that zero is sharp. The strongest peak of energy loss can lie far higher. Over 8 eV ε₁ often grazes zero, so the plasmon can be many eV wide, and another zero could have counted. Its energy hasn't been tested against measurement."], "values": {"unscreened_plasma_energy_of_free_electrons_eV": 2.81, "least_unscreened_plasma_energy_over_polarisations_eV": 2.59, "polarisation_of_plasmon_and_onset": "along c", "lowest_plasmon_eV": 15.55, "interband_onset_eV": null, "reflectance_percent": {"450 nm": 51, "550 nm": 48, "633 nm": 50, "650 nm": 50}, "permittivity_at_633_nm": {"ε1": 13, "ε2": 21}, "interband_ε2": {"0.5 eV": 15, "0.75 eV": 5.3, "1 eV": 5.8, "1.25 eV": 13, "1.5 eV": 18, "2 eV": 20, "3 eV": 17, "5 eV": 9.2}, "colour_CIELAB": {"L*": 75, "a*": 1, "b*": -2, "C*": 2}, "sunlight_absorbed_by_an_opaque_piece_percent": 53, "daylight_through_a_10_nm_film_percent": 22, "width_of_hyperbolic_range_eV": 0.0, "absorption_of_a_small_sphere_in_water_um2_per_um3": {"400 to 700 nm": 9.3, "700 to 1350 nm": 2.8}, "mean_interband_ε2_from_800_to_2500_nm": 10}, "structure": {"cell": {"a": 6.956, "c": 4.227}, "sites": [["Y", "3f", 0.4145, 0, 0], ["Ir", "1a", 0, 0, 0], ["Al", "3g", 0.7729, 0, 0.5], ["Ge", "2d", "1/3", "2/3", 0.5]], "relaxed_in": "r²SCAN", "starting_structure": "a calculated one from the Open Quantum Materials Database"}, "ground_state": {"method": "r²SCAN", "program": "dft", "energy_above_hull_meV_per_atom": 0, "magnetic_order": "none"}, "notes_on_the_results": {"notes": ["The free electrons' plasma energy is 2.81 eV (2.6 across c and 3.2 along c). The plasmon is given for light polarised along c, where the crystal conducts best. That polarisation's ε₁ first rises through zero at 0.69 eV, but with an ε₂ of 5.6 that is too damped to count as a plasmon. The lowest zero that is sharp, or has little loss, is the plasmon at 15.55 eV.", "Up to 8 eV, the mean ε₂ of the transitions between bands has local peaks of 23 at 2.7 eV and 20 at 3.6 eV. For light polarised along c, the ε₂ of the transitions between bands is already over 1 at 0.3 eV, the lowest energy that is looked at, so no onset is given. A clear window, in which it stays under 1 just above the plasmon, is looked for only where the plasmon lies under 5 eV.", "At 633 nm, depending on the polarisation, it reflects 47% across c and 56% along c, a contrast of 9 points.", "Between 0.5 and 5 eV, a small sphere of it in water absorbs with its most prominent peak at 0.66 eV, where its cross-section for each volume is 7.4 μm² per μm³ and ε is −2.0 + 6.0i for the polarisation that absorbs most. By 5 eV that cross-section has risen further, to 58. The sphere's plasmon needs ε₁ near −3.5 and a small ε₂.", "From 2.84 eV to 3.21 eV, ε₁ is negative for one polarisation and positive for another, and that is the widest of several such stretches. But to count as hyperbolic it has to be larger in size than ε₂ in both, and no such range is 0.05 eV wide. Within that stretch it comes nearest at 2.92 eV, where ε is −1.7 + 22i across c and 9.3 + 11i along c."]}, "run_times": {"this_property": ["r²SCAN single point with independent-particle optics (9 atoms, 490 k-points, 117 bands, k·p interpolation between the k-points): 79 s on 4 vCPUs (AMD EPYC)."]}}